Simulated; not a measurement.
{"material": "Mo(110) on ThO₂(111) (fluorite structure)", "family": "metal films on oxides and halides", "design": {"metal": "Mo(110)", "substrate": "ThO2(111)"}, "interface": "Mo(110) on ThO₂(111) (fluorite structure)", "metal_structure": "bcc", "model": "A clean film on a clean face, at 0 K. It is strained to a common cell with at least six of its atoms to a layer, and never to a smaller one or a multiple of that, even where the two lattices match, so it usually meets the face at many different sites. The work of adhesion is the work to part them, or twice the metal's surface energy if that is less. The contact angle follows from it by the Young–Dupré equation.", "method": "r²SCAN+rVV10 with PAW at 450 eV, in the DFT code. The learned potential PET-MAD searched for the face's reconstruction and the film's placing, and DFT relaxed the lowest that it found, with the ceramic's lower half held and the film's outer layers rigid. There is no dipole correction. Each material's crystal and surface energy, and an insulator's band edges, were calculated once beforehand, and aren't among this design's timed runs.", "check_against_measurements": {"summary": "The work of adhesion was compared with published wetting, mostly read at second hand (Harding 1970, Ogino 1973, Li 1992, Gladkikh 2015, and others). Nearly all is of liquid drops, whose works were divided by 0.78, the median ratio of the liquids' measured tensions to the calculated surface energies. On 46 pairs, changes were 0.73 J/m² off, against 0.84 for predicting none, but changes of substrate alone were no better than predicting none, and Fe, Co and Ni on silica came out about 1 J/m² too low. So the least change is supported only for a change of metal. A single contact angle, fitted to all pairs, does better, at 0.60. Pairs that reacted in the laboratory were left out, though some are allowed here, such as Ti on MgO. The angle was not scored, and the height and the barrier are unchecked. Three pairs that were found later, on Y₂O₃ and BaTiO₃, were missed by 0.4 to 0.6 J/m², and leave those figures nearly as they are. Only 16 of the listed crystals were compared, so the rest are unchecked, as are films of Sb, Bi and compounds.", "properties": {"work of adhesion": {"bar": "missed, with an error in a change of 0.73 J/m² where at most 0.45 was allowed, and 73% of signs right where 80% were needed", "least_change_taken_as_resolved": "0.8 J/m²"}}, "failed": {"a work of adhesion's change between two substrates": "an error in a change of 0.68 J/m², against a bar of 0.45 and 0.60 for predicting no change"}}, "work_of_adhesion_J_per_m2": 1.55, "work_to_part_J_per_m2": 1.55, "work_to_part_before_sides_relax_J_per_m2": 2.12, "work_to_part_by_PET_MAD_J_per_m2": 1.04, "given_back_as_sides_relax_J_per_m2": {"film": 0.22, "ceramic": 0.35}, "contact_angle_degrees": 123, "metal_surface_energy_J_per_m2": 3.37, "ceramic_surface_energy_mean_of_both_faces_J_per_m2": 1.17, "first_layer_above_highest_ceramic_atom_angstrom": 1.71, "first_layer_to_nearest_ceramic_atom": {"Mo–O": {"least_angstrom": 2.14, "mean_angstrom": 2.42, "film_atoms": 8, "film_atoms_near_the_least": 7, "near_means_within_angstrom": 0.35}, "Mo–Th": {"least_angstrom": 3.15, "mean_angstrom": 3.31, "film_atoms": 8, "film_atoms_near_the_least": 7, "near_means_within_angstrom": 0.35}}, "in_the_top_angstrom_of_a_cell_of_the_bare_face": "1 O and 1 Th", "area_angstrom2": 54.1, "film_principal_strains": [0.0106, -0.043], "angle_as_laid_between_film_shortest_in_plane_bond_and_face_shortest_repeat_degrees": 8.9, "k_mesh": [4, 3, 1], "electron_barrier_with_HSE06_edges_eV": 1.95, "ceramic_HSE06_gap_on_its_mesh_eV": 6.26, "barrier_range_over_the_middle_atoms_eV": 0.14, "barrier_definition": "The bulk's HSE06 conduction edge, lined up on the electrostatic potential at the slab's middle atoms, less the slab's r²SCAN+rVV10 Fermi level. The range is the span of those atoms' line-ups. That span is between single sites of a thin, relaxed slab, and isn't the mean's error. In 173 test designs the innermost atoms alone moved the mean by at most about 0.25 eV.", "bulk_HSE06_and_r2SCAN_edges_seconds_on_16_CPUs": 8, "structure_relaxed_by_PET_MAD": {"cell_angstrom": [[5.926, 3.421, 0.0], [-3.951, 6.842, 0.0], [0.0, 0.0, 27.863]], "elements": ["O", "O", "O", "O", "Th", "Th", "Th", "Th", "O", "O", "O", "O", "O", "O", "O", "O", "Th", "Th", "Th", "Th", "O", "O", "O", "O", "O", "O", "O", "O", "Th", "Th", "Th", "Th", "O", "O", "O", "O", "Mo", "Mo", "Mo", "Mo", "Mo", "Mo", "Mo", "Mo", "Mo", "Mo", "Mo", "Mo", "Mo", "Mo", "Mo", "Mo", "Mo", "Mo", "Mo", "Mo", "Mo", "Mo", "Mo", "Mo", "Mo", "Mo", "Mo", "Mo", "Mo", "Mo", "Mo", "Mo"], "positions_angstrom": [[1.974, 5.703, 5.5], [-1.977, 5.703, 5.5], [3.949, 2.282, 5.5], [-0.001, 2.282, 5.5], [-0.002, 4.563, 6.263], [1.973, 7.984, 6.263], [1.973, 1.142, 6.263], [3.948, 4.563, 6.263], [3.949, 6.842, 7.082], [-0.001, 6.842, 7.082], [5.924, 3.421, 7.082], [1.974, 3.421, 7.082], [-0.0, 4.561, 8.637], [1.975, 7.982, 8.637], [-1.975, 7.982, 8.637], [3.95, 4.561, 8.637], [-1.975, 3.421, 9.46], [-0.0, 6.842, 9.46], [0.0, 0.0, 9.46], [1.975, 3.421, 9.46], [1.919, 5.679, 10.344], [-1.979, 5.677, 10.292], [0.023, 9.145, 10.274], [0.018, 2.307, 10.286], [-2.0, 3.311, 11.883], [-0.064, 6.936, 11.924], [0.006, 0.048, 11.909], [2.03, 3.362, 11.989], [1.94, 5.667, 12.783], [-1.991, 5.702, 12.694], [4.024, 2.297, 12.722], [-0.043, 2.334, 12.723], [-0.118, 4.615, 13.339], [2.045, 7.935, 13.395], [1.869, 1.084, 14.001], [4.104, 4.54, 13.774], [7.722, 8.754, 15.887], [5.183, 8.173, 15.514], [2.209, 7.904, 15.488], [5.479, 10.943, 15.624], [2.825, 10.387, 15.688], [0.066, 10.112, 15.668], [3.401, 12.948, 15.662], [4.524, 5.752, 15.647], [2.947, 4.224, 17.9], [6.112, 7.218, 17.882], [3.454, 6.83, 17.854], [6.621, 9.8, 17.878], [3.908, 9.345, 17.801], [1.2, 8.92, 17.856], [4.418, 11.936, 17.86], [1.708, 11.507, 17.851], [7.747, 8.717, 20.14], [5.031, 8.289, 20.14], [2.315, 7.862, 20.14], [5.525, 10.855, 20.14], [2.809, 10.428, 20.14], [0.093, 10.0, 20.14], [3.303, 12.994, 20.14], [4.537, 5.723, 20.14], [2.932, 4.226, 22.363], [6.142, 7.22, 22.363], [3.426, 6.792, 22.363], [6.636, 9.786, 22.363], [3.92, 9.358, 22.363], [1.204, 8.931, 22.363], [4.414, 11.924, 22.363], [1.698, 11.497, 22.363]]}, "structure_relaxed_by_DFT": {"cell_angstrom": [[5.926, 3.421, 0.0], [-3.951, 6.842, 0.0], [0.0, 0.0, 27.863]], "elements": ["O", "O", "O", "O", "Th", "Th", "Th", "Th", "O", "O", "O", "O", "O", "O", "O", "O", "Th", "Th", "Th", "Th", "O", "O", "O", "O", "O", "O", "O", "O", "Th", "Th", "Th", "Th", "O", "O", "O", "O", "Mo", "Mo", "Mo", "Mo", "Mo", "Mo", "Mo", "Mo", "Mo", "Mo", "Mo", "Mo", "Mo", "Mo", "Mo", "Mo", "Mo", "Mo", "Mo", "Mo", "Mo", "Mo", "Mo", "Mo", "Mo", "Mo", "Mo", "Mo", "Mo", "Mo", "Mo", "Mo"], "positions_angstrom": [[1.974, 5.703, 5.5], [-1.977, 5.703, 5.5], [3.949, 2.282, 5.5], [-0.001, 2.282, 5.5], [-0.002, 4.563, 6.263], [1.973, 7.984, 6.263], [1.973, 1.142, 6.263], [3.948, 4.563, 6.263], [3.949, 6.842, 7.082], [-0.001, 6.842, 7.082], [5.924, 3.421, 7.082], [1.974, 3.421, 7.082], [-0.0, 4.561, 8.637], [1.975, 7.982, 8.637], [-1.975, 7.982, 8.637], [3.95, 4.561, 8.637], [-1.975, 3.421, 9.46], [0.0, 6.842, 9.46], [0.0, 0.0, 9.46], [1.975, 3.421, 9.46], [1.936, 5.684, 10.312], [-1.981, 5.69, 10.274], [0.023, 9.141, 10.271], [0.027, 2.302, 10.274], [-1.979, 3.338, 11.852], [-0.066, 6.934, 11.889], [0.003, 0.056, 11.887], [2.035, 3.374, 11.944], [1.961, 5.677, 12.734], [-1.99, 5.716, 12.663], [4.019, 2.284, 12.699], [-0.022, 2.339, 12.694], [-0.094, 4.628, 13.318], [2.039, 7.937, 13.334], [1.896, 1.118, 13.938], [4.075, 4.586, 13.707], [7.767, 8.729, 15.863], [5.183, 8.202, 15.517], [2.241, 7.895, 15.463], [5.499, 10.92, 15.656], [2.83, 10.4, 15.665], [0.118, 10.124, 15.684], [3.4, 12.932, 15.682], [4.541, 5.759, 15.653], [2.962, 4.227, 17.91], [6.14, 7.213, 17.879], [3.466, 6.838, 17.859], [6.652, 9.805, 17.869], [3.929, 9.35, 17.816], [1.229, 8.925, 17.859], [4.439, 11.935, 17.86], [1.72, 11.508, 17.861], [7.767, 8.721, 20.122], [5.051, 8.294, 20.122], [2.335, 7.866, 20.122], [5.545, 10.86, 20.122], [2.829, 10.432, 20.122], [0.113, 10.004, 20.122], [3.322, 12.998, 20.122], [4.557, 5.728, 20.122], [2.952, 4.231, 22.345], [6.162, 7.224, 22.345], [3.446, 6.797, 22.345], [6.656, 9.79, 22.345], [3.94, 9.363, 22.345], [1.224, 8.935, 22.345], [4.434, 11.929, 22.345], [1.718, 11.501, 22.345]]}, "notes_on_the_results": {"warnings": ["The ceramic's top, from which the height is taken, is at its highest O, and 0.52 Å above the bare face's. Of the atoms in its outer 1 Å, 2 of 4 O have risen by 0.29 to 0.52 Å. The rest have kept their heights within 0.1 Å."]}, "run_times": ["search of a film's placings with PET-MAD (68 atoms): 74 s on 16 vCPUs (AMD EPYC).", "r²SCAN+rVV10 relaxation of a slab, 5 runs (32 to 68 atoms): 28 to 480 s each on 16 vCPUs (AMD EPYC, Intel Xeon).", "r²SCAN+rVV10 levels of a slab (68 atoms): 49 s on 16 vCPUs (AMD EPYC)."]}